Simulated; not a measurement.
{"material": "P6₃/mmc Pt₂Si₃(0001) on Cmcm YGe(111)", "family": "joints between two conductors", "design": {"substrate": "YGe", "film": "Pt2Si3", "fit": 1}, "method": "One abrupt interface between two stoichiometric slabs in vacuum, at 0 K, with the film strained to the substrate. Indices are on the axes of each space group's standard setting. Each crystal was relaxed beforehand in r²SCAN+rVV10 in VASP. The learned potential PET-MAD ranked its faces and endings, and with D3 chose the arrangement, and but for magnetic metals and some other magnets set the film's thinning and inner displacements and each slab's far face, which DFT holds as they are. r²SCAN+rVV10 in our DFT code (PAW, 480 eV, dipole correction) relaxed up to 6 Å on each side of the interface, and the same atoms of each slab alone, for up to three pairs of endings. The values are those of the pair with the highest work of separation less the cost of its two cuts, which is the potential's less what the bare slabs gain in DFT.", "check_against_measurements": {"summary": "The works were compared with published values for 30 pairs. The 6 pairs of solid elements, whose values rest on estimated surface energies, were 0.27 J/m² off (root mean square), but the 24 of a metal on a carbide, nitride or boride, mostly measured as liquid drops and then raised by 28% (the median by which the solid metals' calculated surface energies exceed their liquids' measured surface tensions), were 1.3 J/m² too high on average, and their differences hardly beat predicting none (1.15 against 1.26 J/m²). The work functions of 41 faces, nearly all of elements, were 0.31 eV off, and 0.11 eV too low on average. Works between other compounds, and the distance, are unchecked. About a fifth of the library was added after this comparison: most of its magnets, ordered alloys and semimetals, every crystal of over 24 atoms, and those with Pr, Nd or a noble gas.", "properties": {"work of separation": {"bar": "missed, with an error in a change of 1.18 J/m², against a bar of 0.45 and 1.44 for predicting no change", "least_change_taken_as_resolved": "1.45 J/m²"}, "contact potential": {"bar": "missed, with an error in a change of 0.41 eV, against a bar of 0.30 and 0.82 for predicting no change", "least_change_taken_as_resolved": "0.45 eV"}}}, "warnings": ["Nothing tests how far the two crystals would react in time, or whether this interface could be grown. Other faces, endings or oxygen contents can give very different values."], "caution": "Some of these results are doubtful; see the notes after them.", "substrate": {"formula": "YGe", "space_group": "Cmcm", "lattice_lengths_A": [4.276, 10.685, 3.942], "face": "(111)", "cells_in_the_ending": 1, "outer_planes_before_relaxing": "YGe, YGe at 0.8 Å, YGe at 2.9 Å", "on_the_relaxed_bare_face": "each element's outermost atom lies at a depth of 0.0 Å for Ge and 0.3 Å for Y", "bare_work_function_eV": 3.76}, "film": {"formula": "Pt2Si3", "space_group": "P6_3/mmc", "lattice_lengths_A": [3.903, 3.903, 12.003], "face": "(0001)", "cells_in_the_ending": 1, "outer_planes_before_relaxing": "Pt, Si at 0.9 Å, Si at 2.4 Å", "on_the_relaxed_bare_face": "each element's outermost atom lies at a depth of 0.0 Å for Pt and 0.6 Å for Si", "note": "The lattice lengths are the unstrained crystal's, and the bare levels the strained film's.", "bare_work_function_eV": 4.38}, "fit": "7 cells of Pt₂Si₃(0001) on 3 of YGe(111), with [1-100] along [11-2], in 96.6 Å² and 130 atoms; the film is strained by +3.4% and +1.2% in the plane and −1.4% along its normal", "values": {"work_of_separation_J_per_m2": 2.37, "shortest_distance_across_A": 2.41, "contact_potential_eV": 0.62}, "standard_errors": {}, "definitions": {"work_of_separation_J_per_m2": "The energy to part the interface into two relaxed slabs, with the film still strained.", "shortest_distance_across_A": "The shortest distance between an atom of the substrate and one of the film.", "contact_potential_eV": "The film's work function less the substrate's, on the bare faces that join."}, "search": ["the learned potential PET-MAD, with D3's dispersion, relaxed 48 placings of 3 pairs of endings, and has a work of separation of 2.39 J/m² for this one", "YGe ends, before relaxing and in one cell of its face, in YGe, YGe at 0.8 Å, YGe at 2.9 Å", "Pt₂Si₃ ends, before relaxing and in one cell of its face, in Pt, Si at 0.9 Å, Si at 2.4 Å"], "other_endings": ["in the same DFT with Pt₂Si₃ ending in Si, Pt at 0.9 Å, Si at 2.2 Å, which ranks 0.22 J/m² behind: contact potential +0.92 eV and work of separation 2.14 J/m², with a bare work function of 4.68 eV for Pt₂Si₃ and Si–Ge nearest across (its joined cell's furthest atom, of Si, moved 0.68 Å; less sure, for a slab that may have changed form)", "in the same DFT with Pt₂Si₃ ending in Si, Pt at 1.4 Å, Si at 2.2 Å, which ranks 0.45 J/m² behind: contact potential +0.69 eV and work of separation 1.96 J/m², with a bare work function of 4.44 eV for Pt₂Si₃ and Si–Ge nearest across (its joined cell's furthest atom, of Si, moved 0.52 Å)"], "bonding": "shortest distance across 2.41 Å (Pt–Ge, the film's atom first); contacts within 1.17 times their covalent radii and 0.7 Å of both atoms' shortest: Pt–Ge 7.2 per nm² at 2.41–2.89 Å, Pt–Y 10.4 per nm² at 2.84–3.21 Å, Si–Y 6.2 per nm² at 2.87–3.26 Å", "structure": {"cell_A": [[-4.166, 5.595, 0.0], [-13.098, -5.595, 0.0], [0.0, 0.0, 38.4]], "symbols": "Ge Y Y Ge Ge Y Y Ge Ge Y Y Ge Ge Y Y Ge Ge Y Y Ge Ge Y Y Ge Ge Y Y Ge Ge Y Y Ge Ge Y Y Ge Ge Y Y Ge Ge Y Y Ge Ge Y Y Ge Ge Y Y Ge Ge Y Y Ge Ge Y Y Ge Si Pt Si Si Pt Si Pt Si Si Pt Si Pt Si Si Pt Si Pt Si Si Pt Si Pt Si Si Pt Si Pt Si Si Pt Si Pt Si Si Pt Si Pt Si Si Pt Si Pt Si Si Pt Si Pt Si Si Pt Si Pt Si Si Pt Si Pt Si Si Pt Si Pt Si Si Pt Si Pt Si Si Pt", "substrate_atoms": 60, "positions_from_the_learned_potential_A": [[-6.83, 0.44, 7.3], [-5.46, 3.14, 7.55], [-4.0, -0.18, 8.11], [-8.32, 2.41, 8.11], [-6.72, 3.33, 10.15], [-6.95, 0.38, 10.28], [-9.71, 2.56, 10.89], [-4.2, -0.39, 11.04], [-8.29, 0.52, 12.92], [-6.96, 3.16, 13.07], [-5.54, -0.26, 13.69], [-9.97, 2.38, 13.84], [-8.35, 3.29, 15.77], [-8.55, 0.33, 15.89], [-5.55, 2.51, 16.36], [-5.8, -0.44, 16.64], [-9.91, 0.53, 18.5], [-8.54, 3.19, 18.91], [-1.36, -0.23, 19.25], [-5.69, 2.47, 19.03], [-1.08, 0.44, 7.3], [-12.8, -2.45, 7.55], [-15.51, -0.18, 8.11], [-2.57, 2.41, 8.11], [-14.06, -2.26, 10.15], [-1.2, 0.38, 10.28], [-3.95, 2.56, 10.89], [-15.71, -0.39, 11.04], [-2.53, 0.52, 12.92], [-14.3, -2.43, 13.07], [-17.05, -0.26, 13.69], [-4.21, 2.38, 13.84], [-2.57, 3.28, 15.74], [-2.8, 0.32, 15.86], [-12.9, -3.07, 16.38], [-4.17, 5.17, 16.61], [-4.12, 0.51, 18.57], [-2.77, 3.11, 18.84], [-12.93, -0.2, 19.33], [-13.06, -3.18, 19.08], [-12.59, 0.44, 7.3], [-7.05, -2.45, 7.55], [-9.76, -0.18, 8.11], [-9.91, -3.18, 8.11], [-8.31, -2.26, 10.15], [-12.71, 0.38, 10.28], [-11.3, -3.04, 10.89], [-9.96, -0.39, 11.04], [-14.04, 0.52, 12.92], [-8.55, -2.43, 13.07], [-11.29, -0.26, 13.69], [-11.55, -3.21, 13.84], [-9.92, -2.31, 15.81], [-14.3, 0.33, 15.88], [-11.32, 2.54, 16.5], [-11.56, -0.41, 16.65], [-15.71, 0.45, 18.57], [-10.19, -2.39, 18.98], [-7.11, -0.03, 19.42], [-7.32, -3.06, 19.34], [-10.6, 1.5, 31.1], [-9.23, -0.35, 30.37], [-8.37, 1.78, 29.5], [-9.22, -0.37, 27.87], [-8.37, 1.76, 27.1], [-10.69, 1.58, 25.95], [-8.71, 2.33, 24.44], [-9.71, 0.3, 23.6], [-8.48, 2.28, 22.02], [-9.81, 0.4, 21.12], [-6.94, -0.1, 31.1], [-5.57, -1.95, 30.37], [-4.71, 0.18, 29.5], [-5.57, -1.97, 27.87], [-4.71, 0.16, 27.1], [-7.06, -0.02, 25.97], [-5.15, 0.64, 24.45], [-6.04, -1.54, 23.79], [-5.29, 0.32, 22.05], [-6.19, -1.88, 21.41], [-3.79, 2.3, 31.1], [-2.43, 0.45, 30.37], [-14.66, -3.01, 29.5], [-2.42, 0.43, 27.87], [-14.66, -3.03, 27.1], [-3.93, 2.37, 25.91], [-15.18, -2.41, 24.37], [-2.89, 1.02, 23.6], [-15.16, -2.43, 21.91], [-3.17, 1.06, 21.22], [-7.45, 3.9, 31.1], [-6.08, 2.04, 30.37], [-5.22, 4.18, 29.5], [-6.08, 2.02, 27.87], [-5.22, 4.16, 27.1], [-7.53, 4.03, 25.9], [-5.61, 4.85, 24.42], [-6.36, 2.59, 23.76], [-5.64, 4.83, 22.03], [-6.21, 2.5, 21.38], [-13.74, -0.9, 31.1], [-12.38, -2.75, 30.37], [-11.52, -0.61, 29.5], [-12.37, -2.77, 27.87], [-11.51, -0.63, 27.1], [-13.9, -0.83, 25.91], [-11.93, -0.11, 24.48], [-12.82, -2.31, 23.74], [-11.94, -0.32, 22.11], [-12.76, -2.45, 21.37], [-13.24, -4.9, 31.1], [-16.03, -1.15, 30.37], [-11.01, -4.61, 29.5], [-16.03, -1.17, 27.87], [-11.0, -4.63, 27.1], [-13.31, -4.77, 25.93], [-11.34, -4.06, 24.43], [-16.42, -0.54, 23.53], [-11.0, -3.99, 22.01], [-16.3, -0.36, 21.13], [-10.09, -2.5, 31.1], [-12.89, 1.24, 30.37], [-7.86, -2.21, 29.5], [-12.88, 1.23, 27.87], [-7.86, -2.23, 27.1], [-10.19, -2.4, 25.96], [-8.39, -1.52, 24.43], [-9.0, -3.8, 23.79], [-8.5, -1.39, 22.01], [-12.86, 1.88, 21.42]], "relaxed_positions_A": [[-6.83, 0.44, 7.3], [-5.46, 3.14, 7.55], [-4.0, -0.18, 8.11], [-8.32, 2.41, 8.11], [-6.72, 3.33, 10.15], [-6.95, 0.38, 10.28], [-9.71, 2.56, 10.89], [-4.2, -0.39, 11.04], [-8.29, 0.52, 12.92], [-6.96, 3.16, 13.07], [-5.54, -0.26, 13.69], [-9.97, 2.38, 13.84], [-8.34, 3.29, 15.75], [-8.55, 0.34, 15.89], [-5.54, 2.52, 16.36], [-5.81, -0.45, 16.64], [-9.9, 0.55, 18.51], [-8.52, 3.18, 18.92], [-1.35, -0.28, 19.21], [-5.65, 2.45, 19.04], [-1.08, 0.44, 7.3], [-12.8, -2.45, 7.55], [-15.51, -0.18, 8.11], [-2.57, 2.41, 8.11], [-14.06, -2.26, 10.15], [-1.2, 0.38, 10.28], [-3.95, 2.56, 10.89], [-15.71, -0.39, 11.04], [-2.53, 0.52, 12.92], [-14.3, -2.43, 13.07], [-17.05, -0.26, 13.69], [-4.21, 2.38, 13.84], [-2.55, 3.27, 15.73], [-2.79, 0.31, 15.85], [-12.89, -3.06, 16.4], [-4.14, 5.17, 16.61], [-4.11, 0.49, 18.56], [-2.74, 3.09, 18.82], [-12.91, -0.23, 19.32], [-13.07, -3.23, 19.11], [-12.59, 0.44, 7.3], [-7.05, -2.45, 7.55], [-9.76, -0.18, 8.11], [-9.91, -3.18, 8.11], [-8.31, -2.26, 10.15], [-12.71, 0.38, 10.28], [-11.3, -3.04, 10.89], [-9.96, -0.39, 11.04], [-14.04, 0.52, 12.92], [-8.55, -2.43, 13.07], [-11.29, -0.26, 13.69], [-11.55, -3.21, 13.84], [-9.9, -2.32, 15.8], [-14.3, 0.33, 15.89], [-11.31, 2.55, 16.52], [-11.55, -0.42, 16.66], [-15.68, 0.43, 18.59], [-10.2, -2.42, 19.01], [-7.09, -0.01, 19.41], [-7.29, -3.08, 19.4], [-10.7, 1.56, 31.11], [-9.33, -0.3, 30.38], [-8.47, 1.84, 29.51], [-9.33, -0.32, 27.88], [-8.47, 1.82, 27.11], [-10.78, 1.66, 25.94], [-8.78, 2.36, 24.43], [-9.75, 0.31, 23.55], [-8.55, 2.25, 22.01], [-9.81, 0.35, 21.08], [-7.05, -0.04, 31.11], [-5.68, -1.9, 30.38], [-4.82, 0.24, 29.51], [-5.67, -1.91, 27.88], [-4.81, 0.22, 27.11], [-7.16, 0.04, 25.99], [-5.23, 0.69, 24.47], [-6.08, -1.48, 23.77], [-5.29, 0.39, 22.07], [-6.17, -1.81, 21.4], [-3.9, 2.36, 31.11], [-2.53, 0.5, 30.38], [-14.77, -2.96, 29.51], [-2.52, 0.48, 27.88], [-14.76, -2.98, 27.11], [-4.04, 2.45, 25.91], [-15.24, -2.43, 24.37], [-2.96, 0.99, 23.6], [-15.18, -2.44, 21.92], [-3.13, 1.01, 21.23], [-7.55, 3.95, 31.11], [-6.19, 2.1, 30.38], [-5.33, 4.24, 29.51], [-6.18, 2.08, 27.88], [-5.32, 4.22, 27.11], [-7.63, 4.1, 25.86], [-5.64, 4.88, 24.41], [-6.44, 2.63, 23.71], [-5.67, 4.81, 22.03], [-6.3, 2.51, 21.35], [-13.85, -0.84, 31.11], [-12.48, -2.69, 30.38], [-11.62, -0.56, 29.51], [-12.47, -2.71, 27.88], [-11.62, -0.58, 27.11], [-13.99, -0.76, 25.89], [-12.0, -0.04, 24.49], [-12.88, -2.24, 23.74], [-11.95, -0.28, 22.12], [-12.76, -2.4, 21.37], [-13.34, -4.84, 31.11], [-16.14, -1.1, 30.38], [-11.11, -4.55, 29.51], [-16.13, -1.12, 27.88], [-11.11, -4.57, 27.11], [-13.41, -4.71, 25.94], [-11.41, -4.01, 24.45], [-16.44, -0.52, 23.53], [-11.1, -4.04, 22.02], [-16.32, -0.43, 21.14], [-10.19, -2.44, 31.11], [-12.99, 1.3, 30.38], [-7.96, -2.16, 29.51], [-12.98, 1.28, 27.88], [-7.96, -2.18, 27.11], [-10.29, -2.33, 25.97], [-8.43, -1.5, 24.42], [-9.11, -3.75, 23.77], [-8.5, -1.43, 21.99], [-12.98, 1.86, 21.4]], "largest_force_eV_per_A": 0.027}, "notes_on_the_results": {"warnings": ["In the joined cell, through much of the slab of Pt₂Si₃, some distances between neighbours have changed by about 0.5 Å beyond any strain, so it may no longer have the structure that is named."]}, "run_times": ["structure search with the learned potential PET-MAD and D3 (130 atoms): 275 s on 16 vCPUs (Intel Xeon).", "r²SCAN+rVV10 relaxation of a slab in our DFT code, 7 runs (60 to 130 atoms): 108 to 1,291 s each on 16 vCPUs (Intel Xeon).", "r²SCAN+rVV10 single point of a slab in our DFT code, 7 runs (60 to 130 atoms): 57 to 378 s each on 16 vCPUs (Intel Xeon)."]}